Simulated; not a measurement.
{"formula": "MnPd3Zn4", "space_group": "P4/mmm", "property": "magnetic moments under pressure", "method": {"name": "r²SCAN, from cells of slightly less and more volume with the shape and atoms relaxed, at 0 K", "program": "dft", "known_error": "In our tests of r²SCAN on three strongly magnetic metals, the net moment's fall with pressure was within 12% of the measured one in two of them, but three times too small in YFe₂, and in 29 crystals whose d ln m/d ln V was 1 or more, another meta-GGA found no magnetic order in half, and typically differed by a factor of two in the rest."}, "notes": ["The remaining notes are on the crystal's structure and ground state.", "r²SCAN can give a metal moments that are too large, or that the real one lacks, and can choose the wrong order."], "caution": "Some of these results are doubtful; see the notes after them.", "values": {"log_moment_slope_with_log_volume": 0.62, "hydrostatic_bulk_modulus_GPa": 133}, "structure": {"cell": {"a": 3.077, "c": 11.866}, "sites": [["Mn", "1a", 0, 0, 0], ["Pd", "1b", 0, 0, 0.5], ["Pd", "2g", 0, 0, 0.2499], ["Zn", "2h", 0.5, 0.5, 0.1283], ["Zn", "2h", 0.5, 0.5, 0.3749]], "relaxed_in": "r²SCAN", "starting_structure": "a calculated one from the Alexandria database"}, "ground_state": {"method": "r²SCAN", "program": "dft", "energy_above_hull_meV_per_atom": 22, "magnetic_order": "antiferromagnetic"}, "notes_on_the_results": {"notes": ["With 2% less and more volume (steps of 0.02 in ln V), and the shape and atoms relaxed, in the same magnetic order, the pressure changes by +2.79 and −2.53 GPa, which is a bulk modulus of 133 GPa. Each 1% of volume changes a by 0.34% and c by 0.31%.", "The integral of the spin density's size, which is 0.57 μB per atom, changes by −1.28% when squeezed and by +1.18% when stretched, so d ln m/d ln V is 0.62.", "In this method a strain lowers the structure's energy, so it is mechanically unstable, and these results are for it with its symmetry kept.", "The remaining notes are on the crystal's structure and ground state.", "Against the structure on which the magnetic orders were first compared, the lowest one's relaxation strains the crystal by up to 3.3%."]}, "run_times": {"this_property": ["r²SCAN relaxation in a fixed cell, 5 runs (16 atoms, 512 k-points, spin-polarised): from 26 s (2 steps) to 58 s (3 steps) on 16 vCPUs (AMD EPYC), summing to 3.2 min."]}}